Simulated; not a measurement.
{"formula": "Mg2Pd5GeSi2", "space_group": "P4/mbm", "property": "optical response and colour of a metal", "method": {"name": "r²SCAN", "program": "dft", "known_error": "In our tests on 21 metals, its reflectance near 633 nm missed the measured one by 4 percentage points in the median, but by 19 to 28 in copper, TiN and AuAl₂, and in an earlier test by 38 in VN."}, "notes": ["The spectrum is that of independent particles, without local fields or spin–orbit coupling. The free electrons' damping isn't calculated, but taken as 0.1 eV. The transitions between bands are smeared by 0.1 eV, and their lifetimes, which would smooth peaks and dips, are left out.", "A reflectance is a flat surface's at normal incidence, and the colour is that of its mirror reflection in daylight. They and ε are means over polarisations. The film is free-standing and has that mean ε, and the sunlight is AM1.5G. The sphere is far smaller than the wavelength, and a value for a range is a mean over photon energy.", "The lowest plasmon is taken as the first energy at which ε₁ rises through zero with an ε₂ under 2, or under 5 if that zero is sharp. The strongest peak of energy loss can lie far higher. Over 8 eV ε₁ often grazes zero, so the plasmon can be many eV wide, and another zero could have counted. Its energy hasn't been tested against measurement."], "values": {"unscreened_plasma_energy_of_free_electrons_eV": 3.91, "least_unscreened_plasma_energy_over_polarisations_eV": 3.69, "polarisation_of_plasmon_and_onset": "along c", "lowest_plasmon_eV": 12.62, "interband_onset_eV": null, "reflectance_percent": {"450 nm": 47, "550 nm": 61, "633 nm": 62, "650 nm": 64}, "permittivity_at_633_nm": {"ε1": -8.5, "ε2": 13}, "interband_ε2": {"0.5 eV": 109, "0.75 eV": 57, "1 eV": 50, "1.25 eV": 35, "1.5 eV": 23, "2 eV": 13, "3 eV": 8.0, "5 eV": 6.6}, "plasmonic_quality_−ε1/ε2_at_633_nm": 0.65, "colour_CIELAB": {"L*": 81, "a*": -1, "b*": 12, "C*": 12}, "sunlight_absorbed_by_an_opaque_piece_percent": 35, "daylight_through_a_10_nm_film_percent": 35, "width_of_hyperbolic_range_eV": 0.0, "absorption_of_a_small_sphere_in_water_um2_per_um3": {"400 to 700 nm": 25, "700 to 1350 nm": 4.2}, "mean_interband_ε2_from_800_to_2500_nm": 50}, "structure": {"cell": {"a": 9.632, "c": 3.38}, "sites": [["Mg", "4g", 0.1701, 0.6701, 0], ["Pd", "2c", 0, 0.5, 0.5], ["Pd", "8j", 0.0745, 0.2021, 0.5], ["Ge", "2a", 0, 0, 0], ["Si", "4g", 0.3708, 0.8708, 0]], "relaxed_in": "r²SCAN", "starting_structure": "a calculated one from the Alexandria database"}, "ground_state": {"method": "r²SCAN", "program": "dft", "energy_above_hull_meV_per_atom": 98, "magnetic_order": "none"}, "notes_on_the_results": {"notes": ["The free electrons' plasma energy is 3.91 eV (3.7 across c and 4.3 along c). The plasmon is given for light polarised along c, where the crystal conducts best. That polarisation's ε₁ first rises through zero at 4.25 eV, but with an ε₂ of 6.2 that is too damped to count as a plasmon. The lowest zero that is sharp, or has little loss, is the plasmon at 12.62 eV.", "For light polarised along c, the ε₂ of the transitions between bands is already over 1 at 0.3 eV, the lowest energy that is looked at, so no onset is given. A clear window, in which it stays under 1 just above the plasmon, is looked for only where the plasmon lies under 5 eV.", "At 633 nm, by axis, ε is −5.9 + 13i across c and −14 + 14i along c. Depending on the polarisation, it reflects 58% across c and 72% along c, a contrast of 14 points.", "The absorption of a small sphere of it in water has no strong, clear peak between 0.5 and 5 eV, but rises to 62 μm² per μm³ by 5 eV. The sphere's plasmon needs ε₁ near −3.5 and a small ε₂.", "From 2.97 eV to 4.25 eV, ε₁ is negative for one polarisation and positive for another, and that is the widest of several such stretches. But to count as hyperbolic it has to be larger in size than ε₂ in both, and no such range is 0.05 eV wide. Within that stretch it comes nearest at 4.05 eV, where ε is 1.0 + 6.9i across c and −0.94 + 6.1i along c."]}, "run_times": {"this_property": ["r²SCAN single point with independent-particle optics (20 atoms, 224 k-points, 112-point k-mesh for the optics, 279 bands, k·p interpolation between the k-points): 8.2 min on 4 vCPUs (Intel Xeon)."]}}